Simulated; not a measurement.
{"formula": "Ag2CO3", "space_group": "C2/c", "property": "Bader charges", "method": {"name": "r²SCAN+rVV10, with Bader's analysis of the density", "program": "our DFT code", "known_error": "In our tests on over 100 crystals, our DFT code's and VASP's mean charges of an element differed by 0.01 e in the median, and by about 0.3 e at most, in perchlorates, where our DFT code's match a calculation with all the electrons."}, "notes": ["A Bader charge is not an oxidation state: in a salt it's usually smaller, and in an alloy it also counts how the atoms share the space.", "Our own script averages the atoms' charges, and gives any maximum of the density on a bond between two like atoms of a non-metal or metalloid to those atoms.", "The remaining notes are on the crystal's structure and ground state.", "r²SCAN+rVV10 puts Cu's and Ag's filled d levels too high, so such a compound's gap is typically 0.8 to 1.5 eV too narrow, and can close."], "caution": "The crystal's structure or ground state is in some doubt; see the notes after the results.", "structure": {"cell": {"a": 8.411, "b": 5.643, "c": 6.33, "beta": 100.13}, "sites": [["Ag", "8f", 0.1642, 0.0366, 0.4438], ["C", "4e", 0, 0.5168, 0.25], ["O", "4e", 0, 0.2879, 0.25], ["O", "8f", 0.1277, 0.3697, 0.8346]], "relaxed_in": "r²SCAN+rVV10", "starting_structure": "a calculated one from the Alexandria database"}, "values": {"mean_charges_e": {"Ag": 0.67, "C": 2.35, "O": -1.23}, "mean_basin_volumes_Å3": {"Ag": 17.4, "C": 3.0, "O": 12.0}}, "ground_state": {"method": "r²SCAN+rVV10", "program": "our DFT code", "energy_above_hull_meV_per_atom": 27, "magnetic_order": "none"}, "notes_on_the_results": {"notes": ["The remaining notes are on the crystal's structure and ground state.", "The crystal's strongest bonds, judged by their lengths, formed layers before its relaxation, and now form a three-dimensional network.", "The crystal lies 27 meV per atom above another structure of this formula, a measured one (COD 1007035) in space group P2_1/m."]}, "run_times": {"this_property": ["Our DFT code, r²SCAN+rVV10 single point with Bader charges (12 atoms, 288 k-points): 11 s on 16 vCPUs (AMD EPYC)."]}}